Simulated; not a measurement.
{"formula": "ZrH2Cl6", "space_group": "C2/c", "property": "orbital make-up of the electronic states", "method": {"name": "r²SCAN+rVV10, with Löwdin's projections of the states", "program": "our DFT code", "known_error": "In our tests on 61 crystals, our DFT code and VASP agreed within 0.05 eV on a centre and 1 point on a share nine times in ten, but another choice of orbitals often changes a share by 10 to 60% of itself, and typically moves a centre by 0.1 eV, or by 0.3 for an early metal's d and 0.7 for a metal's p."}, "notes": ["Our DFT code projects the states on free atoms' orbitals, made orthogonal by Löwdin's method, and our own script averages over energy, so counts and shares are approximate.", "A shell's centre is the mean energy of the middle 80% of its filled states, over all its element's atoms, and its marks are the means around their 10% and 90% points. Its count includes its share of the bonds, so a formally empty shell has one too.", "Energies are from the valence-band top, and states are counted down to −12 eV, or −17 for Zr 4d and Cl 3p. A shell may have gaps between its marks, so its centre is a mean and needn't be a level. Weight in a distant band can pull a mark far out, and the centre too.", "The shares of the highest filled and the lowest empty state are means over any states that are degenerate with them. Those within 0.3 eV can differ, since a flatter band nearby can outweigh that state.", "The rest of the states lies in shells that aren't named, such as most elements' outer s, or in no orbital, as between the atoms. Most metals' empty p shells aren't projected on, so their neighbours' counts and shares take in part of that weight.", "The remaining notes are on the crystal's structure and ground state.", "The gap of a halide in r²SCAN+rVV10 is typically 25 to 35% too narrow, by our tests."], "structure": {"cell": {"a": 12.425, "b": 11.044, "c": 6.143, "beta": 97.52}, "sites": [["Zr", "4e", 0, 0.113, 0.25], ["H", "8f", 0.1262, 0.4783, 0.463], ["Cl", "8f", 0.1125, 0.0711, 0.6087], ["Cl", "8f", 0.1227, 0.2471, 0.1234], ["Cl", "8f", 0.1299, 0.4108, 0.6367]], "relaxed_in": "r²SCAN+rVV10", "starting_structure": "a calculated one from the Alexandria database"}, "values": {"filled_shells": {"Zr 4d": {"electrons_per_atom": 2.4, "centre_eV": null, "lower_mark_eV": null, "upper_mark_eV": -1.1}, "H 1s": {"electrons_per_atom": 0.4, "centre_eV": -4.54, "lower_mark_eV": -5.0, "upper_mark_eV": -3.7}, "Cl 3p": {"electrons_per_atom": 5.3, "centre_eV": -1.52, "lower_mark_eV": -3.7, "upper_mark_eV": -0.3}}, "shares_within_0.3_eV_of_the_valence_band_top_percent": {"Cl 3p": 99, "Zr 4d": 1, "the rest": 1}, "shares_within_0.3_eV_of_the_conduction_band_bottom_percent": {"Zr 4d": 78, "Cl 3p": 18, "the rest": 4}, "shares_of_the_highest_filled_state_percent": {"Cl 3p": 99}, "shares_of_the_lowest_empty_state_percent": {"Zr 4d": 74, "Cl 3p": 21, "H 1s": 1, "the rest": 5}}, "ground_state": {"method": "r²SCAN+rVV10", "program": "our DFT code", "energy_above_hull_meV_per_atom": 8, "magnetic_order": "none"}, "notes_on_the_results": {"notes": ["Part of Zr 4d lies far down, among the s bands, which pull its lower mark down to −11.5 eV, and can pull its centre too, which comes out at −3.10 eV, so neither is given as a value."]}, "run_times": {"this_property": ["Our DFT code, r²SCAN+rVV10 single point with density of states (18 atoms, 36 k-points, 441-point k-mesh for the density of states): 42 s on 16 vCPUs (Intel Xeon)."]}}